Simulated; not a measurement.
{"formula": "CaAg4Br8", "space_group": "R-3m", "property": "magnetic ground state among collinear orders", "method": {"name": "r²SCAN+rVV10", "program": "dft", "known_error": "On oxides and halides that come out as metals without a U in our tests, it told rightly whether a magnet has a net moment or is an antiferromagnet in 25 of 44, and gave moments to 32 of 38 that have no magnetic order. Its competing phases and elements may have used any of our builds. Put on one zero, their energies agreed within 0.13 meV per atom in nine of ten, but about one magnetic run in fifty ended in another state."}, "notes": ["The moments are spins alone, and a site's is that within a sphere whose radius is about 0.4 of its atom's shortest bond.", "A label such as Ag1 counts that element's sites, in the structure's order.", "Without a U, r²SCAN+rVV10 can turn an insulating oxide or halide with moments into a metal.", "r²SCAN+rVV10 can give a metal moments that are too large, or that the real one lacks, and can choose the wrong order."], "caution": "Some of these results are doubtful; see the notes after them.", "structure": {"cell": {"a": 7.979, "c": 19.69}, "sites": [["Ag", "3a", 0, 0, 0], ["Ag", "9e", 0.5, 0, 0], ["Ca", "3b", 0, 0, 0.5], ["Br", "6c", 0, 0, 0.2623], ["Br", "18h", 0.1695, 0.8305, 0.5826]], "relaxed_in": "r²SCAN+rVV10", "starting_structure": "a calculated one from the Alexandria database"}, "values": {"magnetic_order": "ferromagnetic", "kind_of_order_is_decided_in_this_method": true, "net_moment_μB_per_formula_unit": 1.99, "magnetisation_T": 0.064, "site_moments_μB": {"Ag1": 0.03, "Ag2": 0.21, "Br1": 0.28, "Br2": 0.09}, "spin_polarisation_at_fermi_level_percent": -86, "list_of_orders": [{"order": "parallel spins", "energy_meV_per_magnetic_atom": 0}, {"order": "spins opposed in 2/3 of the Ag2–Ag2 pairs at 3.99 Å and 2/3 at 6.96 Å", "energy_meV_per_magnetic_atom": 10.9}, {"order": "spins opposed in none of the Ag2–Ag2 pairs at 3.99 Å and all at 6.96 Å", "energy_meV_per_magnetic_atom": 12.8}, {"order": "spins opposed in 2/3 of the Ag2–Ag2 pairs at 3.99 Å and half at 6.96 Å (0.2 μB on only 1/3 of the Ag)", "energy_meV_per_magnetic_atom": 16.3}]}, "ground_state": {"method": "r²SCAN+rVV10", "program": "dft", "energy_above_hull_meV_per_atom": 58}, "notes_on_the_results": {"notes": ["By their coarse meshes of k-points, the list's energies can be several meV off.", "The polarisation is averaged over about 0.1 eV, and is negative since it favours the minority spin.", "This is the lowest state found from nine collinear starts. The list's distances and energies, per magnetic atom, are from rougher runs with fewer k-points, on the structure relaxed from parallel spins. With the full k-points, and relaxed only where that promised a gain, the best other state lies 12.6 meV per magnetic atom higher. The list leaves out further states, from +17.2 up. The atoms that count as magnetic here are 3/4 of the Ag.", "The majority spin has a gap of 3.44 eV, with the Fermi level within 0.05 eV of its lower edge."]}}